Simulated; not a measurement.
{"formula": "FeF3", "space_group": "Fd-3m", "property": "electronic permittivity and Born charges", "method": {"name": "HSE06 perturbation theory, with the ions held, on the structure from r²SCAN+U (U = 2.5 eV on Fe), in its magnetic order and averaged over that order's domains", "program": "dft", "known_error": "In our tests of HSE06 on 15 magnetic insulators, beside four in which it gave no value or didn't finish, the electronic permittivity was typically 6% from the measured one, and no crystal's mean error was much over 10%, except in two compounds of Eu, whose values were 20 and 51% too high."}, "notes": ["The indices and the reflectance, at normal incidence, hold well below the gap and above the vibrations, and the polarisability is by Clausius and Mossotti's relation.", "Tensors have x along a and y in the plane of a and b, and a Born tensor is that of the atom at its site's listed position, with a row for each direction of the field.", "The structure's stability wasn't tested in HSE06.", "The remaining notes are on the crystal's structure and ground state.", "A real form can lie above another if it is made at high pressure or temperature. DFT can also misrank two forms, as r²SCAN puts rutile above anatase, and hcp Co above bcc.", "In our tests on five chlorides and bromides, the gap in r²SCAN with a U was up to 1.5 eV too narrow. We have tested no fluoride, whose gap may be several eV too narrow.", "r²SCAN+U can choose the wrong magnetic order, or give one to a crystal that really has none."], "caution": "The crystal's structure or ground state is in some doubt; see the notes after the results.", "structure": {"origin_choice": 2, "cell": {"a": 10.363}, "sites": [["Fe", "16c", 0, 0, 0], ["F", "48f", 0.3106, 0.125, 0.125]], "relaxed_in": "r²SCAN+U (U = 2.5 eV on Fe)", "starting_structure": "a measured one from the Crystallography Open Database"}, "values": {"electronic_permittivity": 2.11, "refractive_index": 1.45, "principal_refractive_indices": [1.451, 1.451, 1.451], "birefringence": 0.0, "reflectance_below_the_gap": 0.034, "electronic_polarisability_Å3_per_formula_unit": 4.47, "electronic_permittivity_tensor": [[2.11, 0, 0], [0, 2.11, 0], [0, 0, 2.11]], "born_charges_e": [{"site": "Fe", "mean": 3.68, "tensor": [[3.68, 0.47, 0.47], [0.47, 3.68, 0.47], [0.47, 0.47, 3.68]]}, {"site": "F", "mean": -1.23, "tensor": [[-0.7, 0, 0], [0, -1.49, 0.94], [0, 0.94, -1.49]]}]}, "measured": ["Measured on FeF3 (rhombohedral, R-3c): refractive index 1.54 (single crystal, at 525 nm)."], "ground_state": {"method": "r²SCAN+U", "program": "dft", "energy_above_hull_meV_per_atom": 31, "magnetic_order": "antiferromagnetic"}, "notes_on_the_results": {"notes": ["The remaining notes are on the crystal's structure and ground state.", "The crystal lies 31 meV per atom above another structure of this formula, a measured one (COD 1000476) in space group R-3c.", "In its magnetic order, a distortion shifts atoms by up to 0.01 Å, which is averaged out in the structure that is given."]}, "run_times": {"this_property": ["HSE06 single point (32 atoms, 4 k-points, spin-polarised): 23 s on 16 vCPUs (AMD EPYC).", "HSE06 DFPT permittivity and Born charges with their ground state (32 atoms, 4 k-points, spin-polarised): 9.9 min on 32 vCPUs (AMD EPYC).", "Together these used 5.4 vCPU-hours."]}}